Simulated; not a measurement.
{"formula": "Ba4TeS3", "space_group": "Cmmm", "property": "band gap", "method": {"name": "HSE06, without phonons or spin–orbit coupling, but for the values that name the coupling", "program": "dft", "known_error": "In our tests on 150 semiconductors to which it gave 1 to 4 eV, HSE06 missed the measured gap by 0.3 eV on average, and was up to about 1 eV too narrow in ionic ones."}, "notes": ["The change that spin–orbit coupling makes to the gap is from HSE06 made self-consistent with it.", "In our tests on 16 gaps under 4 eV, HSE06 with the coupling was 0.2 eV narrower than measured on average, and it can be 1 eV narrower in an ionic crystal."], "values": {"band_gap_eV": 2.56, "gap_type": "direct", "valence_top_at": "Γ", "conduction_bottom_at": "Γ", "least_direct_gap_eV": 2.56, "band_gap_with_spin_orbit_eV": 2.4, "least_direct_gap_with_spin_orbit_eV": 2.4}, "structure": {"cell": {"a": 9.276, "b": 13.112, "c": 4.629}, "sites": [["Ba", "4g", 0.2345, 0, 0], ["Ba", "4j", 0, 0.2426, 0.5], ["Te", "2c", 0.5, 0, 0.5], ["S", "2d", 0, 0, 0.5], ["S", "4e", 0.25, 0.25, 0]], "relaxed_in": "r²SCAN+rVV10", "starting_structure": "a calculated one from the Alexandria database"}, "ground_state": {"method": "r²SCAN+rVV10", "program": "dft", "energy_above_hull_meV_per_atom": 41, "band_gap_eV": 2.07, "band_gap_with_spin_orbit_eV": 1.93, "magnetic_order": "none"}, "run_times": {"this_property": ["HSE06 single point with band energies (8 atoms, 45 k-points, bands at 6 k-points): 21 s on 16 vCPUs (AMD EPYC).", "HSE06 single point (8 atoms, 12 k-points): 6 s on 16 vCPUs (AMD EPYC).", "HSE06+SOC single point (8 atoms, 12 k-points): 22 s on 16 vCPUs (AMD EPYC).", "Together these used 13 vCPU-minutes."]}}